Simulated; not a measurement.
{"formula": "Pd2Pt3Ag", "space_group": "P-3m1", "property": "magnetocrystalline anisotropy and orbital moments", "method": {"name": "r²SCAN with spin–orbit coupling, in the projected form, by second variation, summed by tetrahedra", "program": "dft", "known_error": "On 20 ferromagnetic metals in our tests, given their measured structures and orders, it had the measured easy direction for 16 and the anisotropy constant within a factor of two for 10, but another order can reverse its sign. r²SCAN has no unique form for spins that can tilt. On 60 random magnets with small cells, in the DFT code but with smearing, older PAW data and coarser k-meshes, the spin–orbit part in its multicollinear form, which we trust less, differed from the projected form's by a median of 21%, and had the other sign for 6. In the projected form, second variation came within 10% of self-consistent runs for 56 of the 58 of those that had both."}, "notes": ["With so heavy an element, second variation can be a third off a self-consistent result.", "The anisotropy is for 0 K, and includes the dipolar energy. We haven't tested the orbital moments against measurements.", "An element's sites are numbered as they come in the structure."], "caution": "The crystal's structure or ground state is in some doubt; see the notes after the results.", "structure": {"cell": {"a": 2.767, "c": 13.944}, "sites": [["Pd", "2d", "1/3", "2/3", 0.1634], ["Pt", "1a", 0, 0, 0], ["Pt", "2d", "1/3", "2/3", 0.6715], ["Ag", "1b", 0, 0, 0.5]], "relaxed_in": "r²SCAN", "starting_structure": "a calculated one from the Open Quantum Materials Database"}, "values": {"anisotropy_constant_MJ_per_m3": -2.51, "anisotropy_energy_meV_per_magnetic_atom": -0.48, "easy_plane_at_right_angles_to": "c", "direction_is_clear_of_the_k_point_error": true, "spin_magnetisation_T": 0.2, "orbital_moments_μB": {"spins along c": {"Pd": 0.035, "Pt1": 0.095, "Pt2": 0.035, "Ag": 0.001}, "spins along a": {"Pd": -0.007, "Pt1": 0.16, "Pt2": 0.059, "Ag": -0.002}}}, "ground_state": {"method": "r²SCAN", "program": "dft", "energy_above_hull_meV_per_atom": 11, "magnetic_order": "ferromagnetic", "kind_of_order_is_decided_in_this_method": false}, "notes_on_the_results": {"notes": ["Spin–orbit coupling is added to the collinear state by second variation. In r²SCAN the spin moments within atomic spheres are Pd 0.43, Pt1 0.43, Pt2 0.15 μB. The magnetic atoms are taken to be those of Pd and Pt1.", "The spins lie in the plane at right angles to c. Along c they cost 0.48 meV per magnetic atom more, so K = −2.51 MJ/m³, to within about 0.33 from the k-points and how they are summed.", "In meV per magnetic atom, the energy along a less that along c is made of −0.352 from spin–orbit coupling in second variation with smearing, −0.129 from removing the smearing and −0.001 from the dipolar fields between the atoms (without a sample's shape). Half the change in each element's spin–orbit energy is Pd +0.225, Pt −0.689, Ag +0.003. That splits what two elements cause together equally between them, and would add up to the first part if second order were exact.", "Orbital moments are means over a site's atoms, projected on orthogonalised (Löwdin) atomic orbitals, in second variation, and positive where parallel to the atom's spin.", "The anisotropy field 2|K|/M would be 32.2 T, but no field, magnetic hardness or energy product is given as a value where μ₀M is under 0.2 T.", "The dipolar part is summed over the spin density of the run without spin–orbit coupling. It leaves out each atom's field on itself, taking an atom to be all the points that lie nearest to it.", "In its projected form, r²SCAN sees the spin density only along the direction that is being tested, so a tilt of the spins away from that direction has no exchange field.", "The finest k-mesh has 11,907 points. The directions' energies are summed on it by tetrahedra, which have no smearing but converge more slowly with the k-mesh. The density, the spin and orbital moments and the elements' shares have a Gaussian smearing of 0.1 eV. The PAW data and the cutoff, of 627 eV, are the defaults of the DFT code.", "The remaining notes are on the crystal's structure and ground state.", "The magnetic order is undecided, since the lowest states are too close to rank with confidence. DFT often gives a metal weak moments that the real one lacks, so this one's may not be real.", "The moments vanish in a run with spin–orbit coupling, so the magnetic order that is given may exist only without it."]}, "run_times": {"this_property": ["r²SCAN single point (6 atoms, 441 k-points, spin-polarised): 17 s on 4 vCPUs (Intel Xeon).", "NumPy and SciPy, dipolar sum over the spin density: 5 s on 4 vCPUs (Intel Xeon).", "r²SCAN single point with force-theorem magnetic anisotropy, continued from the converged state, 2 runs (6 atoms, 441 k-points, spin-polarised): 2.8 min (3,528-point k-mesh for the non-self-consistent bands) and 7.5 min (11,907-point k-mesh for the non-self-consistent bands) on 4 vCPUs (Intel Xeon).", "Together these used 42 vCPU-minutes."]}}